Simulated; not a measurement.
{"formula": "ScSBr", "space_group": "Pmmn", "property": "effective masses", "method": {"name": "r²SCAN+rVV10 without spin–orbit coupling or phonons, as the bare bands' conductivity masses, averaged over each edge's carriers at 300 K", "program": "The DFT code and BoltzTraP2 26.3.1", "known_error": "In our tests against HSE06 with spin–orbit coupling, r²SCAN's mean masses were 8% off for the electrons of 12 semiconductors and 13% off for the holes of nine, which were mostly too light."}, "notes": ["The layers lie in the ab plane.", "A carrier's mass is the harmonic mean over directions.", "The distance to the next band is the least at one k-point, among the states within 0.1 eV of the edge.", "Coordinates of k are in the reciprocal axes of the conventional cell.", "The remaining notes are on the crystal's structure and ground state.", "The gap in r²SCAN+rVV10 is typically 20 to 30% too narrow, by our tests."], "values": {"electron_mass_mₑ": 1.8, "electron_masses_by_direction_mₑ": {"along a": 1.4, "along b": 1.5, "along c": 3.6}, "electron_mass_within_layers_mₑ": 1.4, "electron_density_of_states_mass_mₑ": 4.7, "effective_density_of_conduction_states_at_300_K_per_cm3": 2.6e+20, "conduction_bottom_at": "near k = (0.47, 0.07, 0)", "distance_to_the_next_conduction_band_eV": 0.0, "hole_mass_mₑ": 0.71, "hole_masses_by_direction_mₑ": {"along a": 0.39, "along b": 0.69, "along c": 4.6}, "hole_mass_within_layers_mₑ": 0.5, "hole_density_of_states_mass_mₑ": 0.99, "effective_density_of_valence_states_at_300_K_per_cm3": 2.5e+19, "valence_top_at": "Γ", "distance_to_the_next_valence_band_eV": 0.02}, "structure": {"origin_choice": 2, "cell": {"a": 3.755, "b": 5.094, "c": 7.941}, "sites": [["Sc", "2a", 0.25, 0.25, 0.1286], ["S", "2b", 0.25, 0.75, 0.093], ["Br", "2b", 0.25, 0.75, 0.6358]], "relaxed_in": "r²SCAN+rVV10", "starting_structure": "a calculated one, made by putting other elements into a structure from the Materials Project or the Crystallography Open Database and relaxing it with the learned potential PET-OMat"}, "ground_state": {"method": "r²SCAN+rVV10", "program": "dft", "energy_above_hull_meV_per_atom": 0, "magnetic_order": "none"}, "notes_on_the_results": {"notes": ["The conduction band comes within 0.02 eV of its bottom at Γ too."]}, "run_times": {"this_property": ["r²SCAN+rVV10 single point with band energies, 2 runs (6 atoms, 60 k-points): 3 s (bands at 1 k-point) and 4 s (bands at 72 k-points) on 4 vCPUs (AMD EPYC).", "r²SCAN+rVV10 single point with band energies, 5 runs (6 atoms, 60 k-points): from 5 s (bands at 251 k-points) to 8 s (bands at 320 k-points) on 16 vCPUs (AMD EPYC), summing to 32 s.", "BoltzTraP2, band interpolation and Boltzmann transport (6 atoms, 5 bands, 757 irreducible k-points): 32 s on 4 vCPUs (Intel Xeon).", "Together these used 11 vCPU-minutes."]}}